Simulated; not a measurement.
{"formula": "AlSbO4", "space_group": "I4_1md", "property": "relaxed structure and formation energy", "method": {"name": "r²SCAN", "program": "dft", "known_error": "On oxides and halides in our tests, it missed measured formation enthalpies by 0.07 eV per atom and volumes by 1% on average. Its competing phases and elements may have used any of our builds. Put on one zero, their energies agreed within 0.13 meV per atom in nine of ten, but about one magnetic run in fifty ended in another state."}, "notes": ["A learned potential took the relaxation's first steps, and DFT finished it. No distortion of lower symmetry was looked for, except any that an order of spins or orbitals brings, so the crystal may be unstable against one.", "The values with spin–orbit coupling rest on a further run, with no atom moved. All the others leave it out.", "The hull is built from a list of measured and predicted phases of these elements, in the same method. Most of those were relaxed by a learned potential and then loosely by DFT, which in a few left the potential's cell as it was.", "A label such as O1 counts that element's sites, in the structure's order.", "The formation energy is relative to fcc Al, rhombohedral Sb and O₂ molecules.", "The gap in r²SCAN is typically 20 to 30% too narrow, by our tests."], "structure": {"cell": {"a": 6.418, "c": 5.952}, "sites": [["Al", "4a", 0, 0, 0], ["Sb", "4a", 0, 0, 0.4858], ["O", "8b", 0, 0.1903, 0.75], ["O", "8b", 0, 0.1986, 0.2375]], "relaxed_in": "r²SCAN", "before_relaxation": {"source": "a calculated one from the Open Quantum Materials Database", "space_group": "I4_1md", "cell": {"a": 6.432, "c": 5.987}, "sites": [["Al", "4a", 0, 0, 0], ["Sb", "4a", 0, 0, 0.4851], ["O", "8b", 0, 0.1898, 0.7511], ["O", "8b", 0, 0.1992, 0.2359]]}}, "values": {"formation_energy_eV_per_atom": -2.314, "energy_above_hull_meV_per_atom": 0, "cohesive_energy_eV_per_atom": 5.23, "band_gap_eV": 2.35, "gap_is_direct": true, "least_direct_gap_eV": 2.35, "density_g_per_cm3": 5.76, "volume_Å3_per_atom": 10.22, "magnetic_order": "none", "formation_energy_with_spin_orbit_eV_per_atom": -2.307, "band_gap_with_spin_orbit_eV": 2.36, "least_direct_gap_with_spin_orbit_eV": 2.36, "dimensions_of_bonding": 3, "is_polar": true, "nearest_neighbours_Å": {"Al–O": 1.9, "Sb–O": 1.95}, "neighbours": {"Al": "6 O (2 at 1.90, 2 at 1.93 and 2 at 1.94 Å) [AlO₆ octahedron, angles 79 to 99°]", "Sb": "6 O (2 at 1.95 and 4 at 1.99 Å) [SbO₆ octahedron, angles 76 to 101°]", "O1": "1 Al at 1.93 Å and 2 Sb at 1.99 Å", "O2": "2 Al at 1.90 and 1.94 Å and 1 Sb at 1.95 Å"}, "shortest_distances_of_other_pairs_Å": {"Al–Sb": 2.89, "Al–Al": 3.54, "Sb–Sb": 3.54}, "lowest_mixture_of_other_formulas": [{"formula": "Sb2O5", "space_group": "C2/c", "share_of_atoms": 0.583, "formation_energy_eV_per_atom": -1.415}, {"formula": "Al2O3", "space_group": "R-3c", "share_of_atoms": 0.417, "formation_energy_eV_per_atom": -3.308, "structure_is_from": "the Materials Project"}], "energy_above_that_mixture_meV_per_atom": -110}, "notes_on_the_results": {"notes": ["Through its 6 O, Al shares edges with 2 Sb, and corners with 4 Al (Al–O–Al 134°) and 4 Sb. Through its 6 O, Sb shares edges with 2 Al, and corners with 4 Al and 4 Sb (Sb–O–Sb 125°).", "Another structure of this formula, one from the Materials Project in space group Cmmm, lies 7 meV per atom above the crystal.", "The relaxed crystal is itself among the listed phases, one from OQMD.", "No moments survive from a start with parallel spins.", "The band gap is direct, at Γ."]}, "run_times": {"relaxation_and_ground_state": ["The learned potential PET-MAD, first guess at the structure, which DFT may not use (12 atoms): 17 s on 4 vCPUs (AMD EPYC).", "r²SCAN single point, 3 runs (12 atoms): from 5 s (45 k-points) to 11 s (7×7×7 k-mesh) on 4 vCPUs (AMD EPYC), summing to 27 s.", "r²SCAN relaxation (12 atoms, 72 k-points, 5 steps): 7 s on 4 vCPUs (AMD EPYC).", "r²SCAN single point with band energies, 2 runs (12 atoms, 72 k-points): 6 s (bands at 3 k-points) and 11 s (bands at 59 k-points) on 4 vCPUs (AMD EPYC).", "r²SCAN+SOC single point with band energies (12 atoms, 45 k-points, bands at 7 k-points): 10 s on 4 vCPUs (AMD EPYC).", "Together these used 5.2 vCPU-minutes."]}}